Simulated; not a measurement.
{"material": "amorphous SiO₂/largely crystalline HfO₂ with an oxide layer of 50% V and 50% Y", "family": "dipole layers between amorphous silica and largely crystalline hafnia", "design": {"dopant": "V", "codopant": "Y", "share": 50}, "added_cations_1e14_per_cm2": {"V": 3.63, "Y": 3.63}, "method": "Learned potentials made this structure. NEP89 quenched the two films, and PET-MAD relaxed them, and then, with every mass set to 25 u, melted the middle of the stack at 5000 K, held it at 3200 K for 4.5 ps, cooled it to 1400 K in 9 ps and then to 100 K, and relaxed it. r²SCAN at 500 eV (PAW, Γ point, dipole correction) then relaxed it for up to 12 steps, towards 0.12 eV/Å. Atoms tagged 0 stayed where the potentials put them, and those tagged 2 moved as one body. The undoped stacks' and crystalline oxides' values were calculated beforehand in the DFT code, with the same PAW files. A threshold shift is the vacuum step of a blank, which is the same stack with a layer of HfO₂, less this stack's.", "check_against_measurements": "This method missed its check: for six elements, differences between mean shifts were 0.32 V off, where 0.25 was allowed and predicting no change gives 0.44. That supports a large change's direction, and not its size. The other quantities are unchecked. No measured shift was compared for V. Measured with Y alone, in other stacks: −0.14 V for 0.1 nm of its oxide, and −0.22 V for 0.7 nm (Zheng et al., IEEE Transactions on Electron Devices, 2022).", "limits": "There is no silicon channel, gate metal or fixed charge, and the layer was put at the interface by hand. The potentials have no explicit long-range electrostatics. PET-MAD's energies favour large dipoles more than r²SCAN's do, so it probably exaggerates differences between layers. The slab's free faces can set its gap. The melt's height is fixed by an assumed volume for each oxide, which the added thickness mostly repeats.", "note": "This is one small glass. Its step scatters from glass to glass by 0.6 to 1.2 V, depending on the layer, so only the mean of many is a prediction. A state's shares are as the DFT code divides it among the atoms, and another division would give other shares.", "zero_of_the_shifts": "The blank only adds HfO₂ to HfO₂, which should shift nothing, yet its vacuum step lies 0.26 ± 0.05 V from that of the stack with no layer, for an unknown cause. So the zero of these shifts is unsure by about that much, and those from the blank were mostly more negative than the measured ones. This layer's mean shift is negative from the blank and positive from the stack with no layer, so the calculation doesn't show which way it moves a threshold.", "threshold_shift_of_all_cells_V": {"mean": -0.261, "standard_error": 0.068, "cells": 127, "mean_from_the_stack_with_no_layer": 0.007}, "r2SCAN": {"vacuum_step_hafnia_less_silica_eV": -0.59, "slab_gap_eV": 1.759, "highest_filled_state_shares": {"O": 0.95, "Si": 0.0, "Hf": 0.05, "Y": 0.0, "V": 0.0}, "lowest_empty_state_shares": {"O": 0.26, "Si": 0.0, "Hf": 0.01, "Y": 0.01, "V": 0.71}, "threshold_shift_V": -0.838, "largest_force_left_eV_per_angstrom": 0.144, "dopants": {"V": {"effective_coordination_number": 4.03, "oxygen_bond_angstrom": 1.749, "share_of_its_oxygens_on_Si": 0.06, "share_of_its_oxygens_on_Hf": 0.62}, "Y": {"effective_coordination_number": 5.58, "oxygen_bond_angstrom": 2.283, "share_of_its_oxygens_on_Si": 0.44, "share_of_its_oxygens_on_Hf": 0.52}}, "Si_O_Si_bridges": 44, "oxygens_on_one_Si": 8, "O_O_bonds": 0}, "structure_from_the_learned_potentials": {"cell_angstrom": [10.5, 10.5, 30.0], "elements": "O Si Si Si O O O Si O O O Si Si O Si O Si Si Si O Si O O Si O O O Si Si O O O O O Si O O Si O O Si O O O O Si O O Si O O O O Si O Si O O O Si Si O O Si O O O O O O O O O O O O O O O Hf O O O Hf O O O Hf O O Hf O Hf O O O O Hf O O O Hf O O Hf O O Hf Hf Hf O O O Hf O Hf O O O O O Hf Hf Hf Hf O O O Hf Hf O O Hf O O O Hf Hf Hf O Hf O O O O Y O Y O O O O O Y O O O O O V V V O O Y O V O", "tags": "001111000001101110010001101001100011101001111100110101001111100011011110122121111112121212212111211222211221211221212212121221111222122211212221111111111111111111111111", "positions_angstrom": [[3.377, 3.662, 6.151], [4.443, 4.417, 7.135], [7.313, 6.759, 9.171], [3.626, 1.78, 11.747], [10.148, 7.585, 15.858], [9.255, 6.744, 12.132], [4.053, 10.207, 8.6], [3.452, 9.07, 7.597], [10.32, 10.194, 5.965], [0.429, 7.787, 7.248], [9.6, 4.135, 7.462], [4.462, 8.682, 12.278], [5.076, 10.241, 9.9], [0.727, 4.237, 5.507], [4.172, 6.113, 13.828], [4.625, 0.979, 10.807], [1.407, 8.258, 11.536], [1.226, 7.245, 8.596], [0.24, 4.218, 8.581], [2.875, 5.215, 13.318], [5.361, 7.169, 7.079], [0.87, 9.965, 8.42], [9.397, 2.346, 5.474], [8.311, 7.566, 11.172], [0.797, 1.134, 10.362], [4.699, 8.564, 6.693], [7.829, 1.069, 12.031], [9.644, 3.925, 5.876], [10.428, 0.563, 9.095], [2.902, 8.746, 11.803], [9.126, 0.044, 9.878], [4.219, 6.012, 7.012], [7.773, 5.666, 8.107], [6.551, 6.678, 6.087], [0.976, 0.578, 11.879], [2.931, 2.886, 10.784], [10.026, 3.915, 9.976], [0.819, 9.331, 6.919], [0.509, 9.518, 12.012], [2.749, 7.837, 8.434], [1.814, 3.294, 6.354], [7.834, 9.033, 11.674], [7.05, 1.668, 14.592], [4.999, 9.63, 13.452], [3.449, 6.873, 15.063], [1.815, 5.377, 12.088], [6.019, 4.172, 6.742], [0.948, 5.666, 8.692], [7.837, 10.452, 10.829], [6.658, 0.062, 9.699], [9.992, 1.498, 7.841], [2.507, 0.808, 12.331], [1.41, 1.772, 5.944], [3.672, 4.198, 10.208], [2.364, 9.515, 6.469], [7.235, 5.285, 6.597], [4.722, 7.135, 12.729], [0.589, 4.456, 12.545], [0.873, 7.804, 10.093], [7.729, 2.2, 13.231], [5.37, 3.88, 12.616], [4.112, 3.984, 8.66], [5.928, 7.349, 8.607], [10.37, 1.303, 6.26], [4.966, 4.484, 11.156], [1.988, 2.839, 14.116], [1.483, 3.366, 7.952], [8.533, 7.79, 9.526], [5.131, 8.903, 10.809], [6.919, 3.443, 12.439], [2.591, 5.366, 10.667], [8.346, 4.826, 5.481], [5.405, 0.897, 16.861], [3.374, 5.261, 22.709], [10.373, 0.01, 22.706], [3.588, 9.262, 18.643], [6.873, 7.788, 22.518], [6.892, 1.346, 19.0], [3.41, 4.278, 18.855], [1.683, 5.398, 19.13], [5.158, 6.638, 20.791], [1.654, 1.396, 20.838], [1.709, 6.416, 16.971], [10.374, 3.787, 24.094], [1.59, 6.56, 20.864], [8.622, 2.493, 24.466], [1.738, 8.939, 16.92], [1.623, 1.124, 22.988], [1.556, 9.064, 20.397], [5.123, 7.746, 24.474], [3.374, 3.786, 24.091], [8.628, 1.325, 20.85], [5.125, 1.123, 22.988], [9.039, 3.138, 13.448], [8.611, 9.196, 20.394], [0.111, 4.469, 15.277], [3.372, 2.535, 22.505], [5.064, 0.194, 19.072], [5.06, 8.776, 16.532], [1.627, 4.934, 24.525], [3.373, 0.008, 22.702], [8.623, 6.379, 23.006], [1.623, 2.493, 24.459], [6.724, 9.215, 18.551], [8.64, 0.175, 18.944], [8.624, 10.19, 24.522], [10.374, 5.263, 22.713], [5.2, 5.288, 19.078], [10.372, 9.043, 24.101], [10.255, 7.926, 20.431], [6.898, 6.723, 18.79], [5.124, 2.492, 24.46], [10.366, 2.538, 22.507], [6.914, 2.867, 20.398], [5.124, 4.932, 24.524], [6.932, 7.958, 20.42], [10.364, 7.79, 22.519], [8.621, 7.747, 24.48], [3.432, 1.426, 18.854], [6.872, 2.536, 22.506], [5.187, 3.953, 20.679], [8.623, 1.126, 22.991], [3.411, 8.124, 20.458], [5.126, 6.375, 23.002], [6.875, 3.785, 24.094], [0.418, 3.991, 18.077], [5.071, 1.389, 20.808], [5.13, 6.423, 17.208], [3.453, 7.667, 17.093], [3.374, 9.042, 24.097], [6.876, 5.262, 22.71], [1.625, 10.188, 24.519], [6.914, 2.157, 17.038], [5.122, 10.188, 24.52], [1.621, 7.747, 24.472], [8.625, 4.934, 24.526], [3.361, 2.774, 20.372], [10.279, 2.713, 20.404], [6.874, 9.041, 24.1], [10.268, 1.386, 18.836], [1.624, 6.376, 23.002], [6.874, 0.008, 22.706], [3.371, 7.786, 22.517], [6.328, 3.71, 18.393], [3.315, 6.769, 18.948], [1.177, 6.286, 14.848], [7.211, 6.28, 10.755], [9.003, 4.605, 11.704], [0.076, 6.778, 18.755], [0.124, 1.346, 13.012], [8.498, 3.56, 16.748], [5.293, 4.924, 13.877], [5.174, 9.216, 20.593], [1.648, 0.134, 18.899], [4.493, 2.546, 12.888], [8.18, 0.652, 17.004], [8.647, 3.821, 20.256], [7.438, 8.106, 16.111], [8.623, 6.745, 20.942], [0.417, 2.717, 14.101], [10.143, 3.502, 16.644], [0.367, 7.93, 17.311], [1.483, 3.896, 20.467], [1.318, 6.92, 12.492], [6.207, 10.105, 15.196], [0.114, 2.039, 15.755], [6.409, 7.824, 17.345], [10.122, 9.193, 18.359]]}, "structure_after_r2SCAN": {"cell_angstrom": [10.5, 10.5, 30.0], "elements": "O Si Si Si O O O Si O O O Si Si O Si O Si Si Si O Si O O Si O O O Si Si O O O O O Si O O Si O O Si O O O O Si O O Si O O O O Si O Si O O O Si Si O O Si O O O O O O O O O O O O O O O Hf O O O Hf O O O Hf O O Hf O Hf O O O O Hf O O O Hf O O Hf O O Hf Hf Hf O O O Hf O Hf O O O O O Hf Hf Hf Hf O O O Hf Hf O O Hf O O O Hf Hf Hf O Hf O O O O Y O Y O O O O O Y O O O O O V V V O O Y O V O", "tags": "001111000001101110010001101001100011101001111100110101001111100011011110122121111112121212212111211222211221211221212212121221111222122211212221111111111111111111111111", "positions_angstrom": [[3.377, 3.662, 6.151], [4.443, 4.417, 7.135], [7.314, 6.764, 9.166], [3.623, 1.759, 11.74], [9.992, 7.346, 15.486], [9.296, 6.766, 12.093], [4.053, 10.207, 8.6], [3.452, 9.07, 7.597], [10.32, 10.194, 5.965], [0.429, 7.787, 7.248], [9.6, 4.135, 7.462], [4.458, 8.646, 12.126], [5.094, 10.242, 9.868], [0.727, 4.237, 5.507], [4.096, 6.066, 13.661], [4.619, 0.943, 10.807], [1.425, 8.252, 11.485], [1.226, 7.245, 8.596], [0.24, 4.218, 8.581], [2.922, 5.053, 13.103], [5.361, 7.169, 7.079], [0.87, 9.965, 8.42], [9.397, 2.346, 5.474], [8.329, 7.58, 11.153], [0.817, 1.126, 10.34], [4.699, 8.564, 6.693], [7.76, 1.076, 11.982], [9.644, 3.925, 5.876], [10.428, 0.563, 9.095], [2.923, 8.78, 11.594], [9.13, 0.047, 9.875], [4.219, 6.012, 7.012], [7.773, 5.666, 8.107], [6.551, 6.678, 6.087], [0.97, 0.552, 11.855], [2.935, 2.869, 10.775], [10.039, 3.894, 9.974], [0.819, 9.331, 6.919], [0.528, 9.489, 11.984], [2.749, 7.837, 8.434], [1.814, 3.294, 6.354], [7.838, 9.043, 11.649], [6.871, 1.772, 14.449], [5.002, 9.62, 13.256], [3.221, 6.806, 14.791], [1.81, 5.375, 11.964], [6.019, 4.172, 6.742], [0.948, 5.666, 8.692], [7.825, 10.455, 10.796], [6.666, 0.089, 9.652], [9.992, 1.498, 7.841], [2.492, 0.803, 12.327], [1.41, 1.772, 5.944], [3.657, 4.18, 10.186], [2.364, 9.515, 6.469], [7.235, 5.285, 6.597], [4.664, 7.098, 12.58], [0.544, 4.574, 12.523], [0.828, 7.799, 10.067], [7.688, 2.228, 13.14], [5.368, 3.891, 12.557], [4.112, 3.984, 8.66], [5.928, 7.349, 8.607], [10.37, 1.303, 6.26], [4.956, 4.492, 11.106], [1.918, 2.744, 14.033], [1.483, 3.366, 7.952], [8.529, 7.806, 9.501], [5.187, 8.855, 10.688], [6.93, 3.494, 12.348], [2.563, 5.35, 10.54], [8.346, 4.826, 5.481], [5.18, 0.799, 16.525], [3.192, 5.216, 22.271], [10.19, -0.035, 22.268], [3.391, 9.242, 18.203], [6.69, 7.743, 22.081], [6.716, 1.289, 18.585], [3.195, 4.226, 18.454], [1.517, 5.38, 18.812], [4.988, 6.593, 20.38], [1.399, 1.362, 20.336], [1.537, 6.301, 16.703], [10.192, 3.742, 23.657], [1.416, 6.583, 20.457], [8.44, 2.448, 24.028], [1.541, 8.82, 16.497], [1.441, 1.079, 22.551], [1.361, 9.058, 19.913], [4.94, 7.701, 24.036], [3.192, 3.74, 23.654], [8.528, 1.276, 20.365], [4.943, 1.078, 22.551], [9.034, 3.088, 13.414], [8.403, 9.17, 19.935], [0.056, 4.056, 15.354], [3.19, 2.489, 22.067], [4.87, 0.151, 18.647], [4.928, 8.65, 16.134], [1.445, 4.888, 24.088], [3.191, -0.038, 22.265], [8.441, 6.334, 22.568], [1.44, 2.448, 24.021], [6.525, 9.1, 18.121], [8.438, 0.118, 18.471], [8.441, 10.145, 24.085], [10.192, 5.218, 22.275], [4.981, 5.243, 18.692], [10.19, 8.998, 23.663], [10.05, 7.93, 20.019], [6.722, 6.606, 18.389], [4.941, 2.447, 24.023], [10.184, 2.493, 22.07], [6.732, 2.815, 19.983], [4.942, 4.887, 24.086], [6.74, 7.892, 19.994], [10.182, 7.745, 22.082], [8.438, 7.702, 24.043], [3.236, 1.384, 18.432], [6.69, 2.491, 22.068], [5.007, 3.905, 20.262], [8.44, 1.081, 22.553], [3.213, 8.121, 20.051], [4.943, 6.33, 22.564], [6.692, 3.74, 23.656], [0.169, 3.94, 18.036], [4.889, 1.345, 20.376], [4.938, 6.308, 16.799], [3.271, 7.628, 16.73], [3.191, 8.996, 23.66], [6.693, 5.216, 22.273], [1.442, 10.143, 24.082], [6.633, 2.124, 16.634], [4.94, 10.143, 24.082], [1.438, 7.702, 24.035], [8.443, 4.889, 24.089], [3.165, 2.73, 19.953], [10.122, 2.736, 19.98], [6.691, 8.996, 23.662], [10.029, 1.492, 18.218], [1.441, 6.331, 22.565], [6.692, -0.037, 22.268], [3.189, 7.741, 22.079], [6.082, 3.65, 17.943], [3.179, 6.728, 18.581], [0.985, 5.916, 14.643], [7.218, 6.306, 10.753], [9.005, 4.611, 11.68], [-0.134, 6.75, 18.378], [0.028, 1.245, 12.948], [8.422, 3.254, 16.637], [5.29, 4.949, 13.805], [4.981, 9.174, 20.171], [1.461, 0.095, 18.386], [4.519, 2.543, 12.847], [7.876, 0.477, 16.542], [8.434, 3.794, 19.906], [7.314, 7.901, 15.747], [8.443, 6.726, 20.502], [0.365, 2.494, 14.173], [10.035, 3.024, 16.732], [0.172, 7.824, 16.919], [1.37, 3.902, 20.212], [1.418, 6.92, 12.431], [6.22, 10.014, 15.002], [0.175, 1.64, 15.705], [6.241, 7.66, 16.952], [9.925, 9.174, 17.882]]}, "run_times": ["melt and quench of 2 cells with the learned potential PET-MAD, 64 runs (168 atoms): 2,280 to 5,525 s each on 4 vCPUs (AMD EPYC, Intel Xeon).", "r²SCAN relaxation, 128 runs (168 atoms): 89 to 735 s each on 16 vCPUs (AMD EPYC, Intel Xeon).", "HSE06 single point, 4 runs (168 atoms): 454 to 712 s each on 16 vCPUs (AMD EPYC)."]}